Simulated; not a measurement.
{"formula": "TiVW2", "space_group": "Immm", "property": "electric field gradients and quadrupole couplings", "method": {"name": "r²SCAN", "program": "dft", "known_error": "In our tests on 74 crystals, none a known magnet or with a U, 83 quadrupole couplings lay typically 10% from the measured ones, but small ones can be far off, and in four salts with nearly degenerate d orbitals Fe's Mössbauer splittings were mostly 1.6 to 3 times too large."}, "notes": ["The gradients are for atoms at rest. Vzz is the tensor's principal value of largest size. A coupling is the size of eQVzz/h, for the isotope's tabulated quadrupole moment Q (Stone, IAEA, INDC(NDS)-0833, 2021).", "Spin–orbit coupling is left out, which can move the gradients at and beside W. In our tests it moved some heavy elements' by next to nothing, and Bi's in Bi₂Se₃ by over half.", "We haven't compared a gradient at W with measurement, so the known error doesn't cover it.", "The gradients are those of the magnetic state, whose order, uneven filling of the orbitals or slight distortion can give a site a gradient or an asymmetry that the structure's symmetry forbids. Where it makes a site's atoms differ, the largest is given. An NQR line leaves out the hyperfine field of that order, which would split it."], "caution": "Some of these results are doubtful; see the notes after them.", "structure": {"cell": {"a": 3.124, "b": 4.47, "c": 8.811}, "sites": [["Ti", "2a", 0, 0, 0], ["V", "2c", 0.5, 0.5, 0], ["W", "4j", 0.5, 0, 0.2565]], "relaxed_in": "r²SCAN", "starting_structure": "a calculated one, made by putting other elements into a structure from the Materials Project or the Crystallography Open Database and relaxing it with the learned potential PET-OMat"}, "values": {"sites": {"Ti": {"Vzz_1e21_V_per_m2": -2.34, "asymmetry": 0.27, "isotope": "49Ti", "quadrupole_coupling_size_MHz": 14.0, "highest_NQR_line_MHz": 2.97}, "V": {"Vzz_1e21_V_per_m2": -3.47, "asymmetry": 0.75, "Vzz_axis": "along c", "isotope": "51V", "quadrupole_coupling_size_MHz": 4.36, "highest_NQR_line_MHz": 0.88}, "W": {"Vzz_1e21_V_per_m2": 14.6, "asymmetry": 0.61}}}, "ground_state": {"method": "r²SCAN", "program": "dft", "energy_above_hull_meV_per_atom": 41, "magnetic_order": "antiferromagnetic"}, "notes_on_the_results": {"notes": ["By Löwdin's projections, V's d orbitals hold 3.97 electrons, and dxy + dx²−y² − (dxz + dyz)/2 − dz² is −0.11, with z along the axis of Vzz. These counts move charge from anions to cations, so they compare only between sites with like neighbours, and to about 0.03 electron. A positive imbalance makes Vzz more positive, but uneven p orbitals, which aren't counted, often outweigh it.", "At Ti and W, a coarser mesh of k-points may change the gradient by up to a quarter, or by 0.04 × 10²¹ V/m² where it is small.", "The remaining notes are on the crystal's structure and ground state.", "Another structure of this formula, one from OQMD in space group F-43m, lies 13 meV per atom below the crystal.", "Only some starts reach its moments, and DFT often gives such a metal moments that the real one lacks, so this one's may not be real."]}, "run_times": {"this_property": ["r²SCAN single point with electric field gradients, 2 runs (8 atoms, spin-polarised): 60 s (1,584 k-points) and 2.7 min (3,600 k-points) on 16 vCPUs (AMD EPYC).", "r²SCAN single point (8 atoms, 2,048 k-points, spin-polarised): 98 s on 16 vCPUs (AMD EPYC).", "Together these used 85 vCPU-minutes."]}}